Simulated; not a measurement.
{"material": "amorphous La₆₂Hf₃₈ oxynitride with 35% N", "nominal_atomic_percent": {"Hf": 15.58, "La": 25.43, "N": 20.65, "O": 38.34}, "how_its_cells_were_made": "The learned potential PET-MAD-S 1.6 cooled 6 melts of about 100 atoms (starting temperature 4400 to 4500 K) at 97 to 300 K/ps, with its pressure corrected to DFT's, to 45% of their starting temperature, and then to 300 K in a few ps. VASP, in r²SCAN+rVV10 without spin, then relaxed each glass's atoms and volume at 0 K. Springs kept the hot anions from pairing. So fast a quench leaves more disorder than a real glass has, and the composition may really crystallise or unmix.", "cell": "Number 6 of 6. One cell's values scatter about the glass's.", "atoms_in_the_cell": {"Hf": 16, "La": 25, "N": 21, "O": 38}, "structure": {"method": "A learned potential's quench, last relaxed in r²SCAN+rVV10 by our DFT code.", "cubic_cell_side_angstrom": 11.832, "positions_angstrom": {"Hf": [[8.2, 3.19, 11.74], [1.99, 4.45, 2.73], [8.94, 6.39, 0.41], [9.54, 0.36, 5.18], [0.28, 1.36, 10.09], [7.57, 9.14, 1.76], [8.58, 5.31, 9.13], [4.14, 9.81, 1.5], [5.17, 4.59, 9.53], [5.76, 5.98, 0.99], [9.47, 11.32, 10.93], [8.47, 0.76, 2.33], [6.54, 3.45, 2.64], [9.99, 2.01, 7.78], [1.2, 7.01, 5.18], [10.08, 3.69, 3.03]], "La": [[6.29, 10.17, 4.94], [0.31, 1.21, 1.71], [8.77, 6.84, 4.01], [4.26, 4.29, 5.68], [4.2, 0.98, 3.0], [6.64, 8.45, 10.36], [7.55, 3.21, 5.81], [1.01, 1.95, 5.18], [11.67, 4.58, 11.79], [4.33, 7.23, 3.74], [6.95, 1.46, 8.8], [6.22, 0.07, 11.64], [3.47, 2.39, 11.65], [2.85, 7.7, 7.84], [2.14, 10.29, 4.52], [11.74, 7.57, 2.16], [6.26, 7.03, 6.99], [11.11, 7.6, 9.61], [1.78, 4.36, 8.52], [3.09, 10.47, 10.37], [8.9, 10.23, 7.83], [10.75, 5.08, 6.48], [0.54, 10.66, 7.63], [3.59, 1.25, 7.77], [2.8, 7.04, 11.49]], "N": [[8.56, 11.0, 0.94], [0.29, 3.37, 3.06], [8.42, 0.71, 6.98], [7.88, 11.62, 3.98], [3.89, 0.01, 0.78], [9.41, 4.62, 10.94], [4.56, 5.33, 11.29], [2.56, 5.47, 4.36], [9.68, 6.46, 7.9], [6.9, 8.44, 3.59], [1.15, 2.52, 11.54], [11.2, 6.87, 4.44], [1.1, 6.07, 7.06], [8.71, 3.59, 7.92], [4.29, 10.39, 3.47], [10.59, 2.13, 5.88], [5.93, 9.79, 0.56], [6.67, 1.84, 1.43], [7.14, 7.44, 0.59], [2.05, 0.03, 6.37], [7.49, 4.72, 1.24]], "O": [[1.91, 8.15, 3.53], [4.38, 7.55, 1.45], [5.21, 5.16, 2.75], [1.45, 8.82, 6.24], [3.68, 3.15, 9.45], [10.19, 9.73, 9.8], [8.73, 7.18, 10.36], [2.54, 3.01, 6.6], [2.47, 9.25, 0.42], [10.99, 6.99, 0.02], [6.65, 5.98, 9.06], [9.29, 4.68, 4.66], [9.74, 2.57, 1.27], [5.61, 2.67, 7.27], [8.57, 1.37, 10.72], [1.46, 9.1, 9.18], [10.35, 0.85, 3.28], [9.32, 7.97, 2.01], [11.31, 0.18, 11.55], [1.48, 5.8, 1.37], [10.18, 5.39, 1.99], [1.81, 0.4, 9.34], [1.79, 0.55, 3.41], [7.14, 9.13, 6.97], [10.63, 0.38, 8.92], [6.64, 3.34, 10.3], [6.48, 5.4, 5.48], [5.45, 2.72, 4.26], [4.86, 0.27, 9.55], [4.28, 8.43, 9.76], [4.16, 5.52, 7.95], [1.17, 5.88, 10.19], [8.22, 2.7, 3.5], [4.39, 7.98, 5.99], [3.21, 2.99, 2.09], [10.49, 10.69, 6.01], [7.68, 10.81, 9.81], [11.67, 2.9, 8.77]]}}, "density": {"method": "The volume that VASP's r²SCAN+rVV10 gave after the learned potential's quench.", "known_error": "It was 4% from the measured density (root mean square) in 45 oxide glasses and dense films.", "g_per_cm3": 7.25}, "thermal_conductivity": {"method": "Calculated by the harmonic theory of Allen and Feldman, in r²SCAN+rVV10 without spin, by our plane-wave PAW DFT code. That relaxed the cell's atoms again at its volume, to 0.003 eV/Å, and found its force constants by perturbation theory, at 500 eV and Γ. They were interpolated to 4×4×4 wavevectors, with the long-ranged forces of the Born charges. A mode's diffusivity sums its couplings to the others by the heat flux, and we gave that sum's delta function a Gaussian's standard deviation of 0.87 meV, which is four spacings of the lower half of the modes. The modes have Bose–Einstein statistics, and the structure is frozen at every temperature. Anharmonicity, the long free paths of sound waves, any electrons' heat and a film's interfaces are left out.", "known_error": "It usually reads low, and it failed its check on films. For about 55 bulk oxide glasses at room temperature, it gave a median 0.8 of the measured value, and 0.65 to 1.1 for eight in ten. About a quarter of those were measured as diffusivities, which we multiplied by our own heat capacities. For 19 oxide and nitride films the median was 0.8 too, but that range was 0.5 to 1.6, and it predicted the changes between one laboratory's films no better than assuming none. In–Zn and In–Ga–Zn oxides read 0.45 to 0.75, and no oxide of Hf or Zr could be checked. Other temperatures are nearly unchecked, and the cold values can be much lower still, as Si₃N₄'s was at 100 K.", "at_300_k_w_per_m_k": 0.713, "along_x_y_and_z_at_300_k_w_per_m_k": [0.675, 0.662, 0.803], "by_temperature_w_per_m_k": {"100 K": 0.407, "150 K": 0.531, "200 K": 0.616, "250 K": 0.674, "300 K": 0.713, "400 K": 0.76, "500 K": 0.785, "600 K": 0.8}}, "dielectric_response": {"method": "Perturbation theory in r²SCAN+rVV10 by our DFT code, on a shifted 2×2×2 mesh, with the ions' part from the harmonic modes at Γ. One soft mode can dominate that part in a cell.", "known_error": "These weren't themselves checked against measurements. In 356 oxide cells both constants were a median 2% above those of a method in VASP, whose static constant erred by about 25% against measured oxides. That one was 1.6 to 1.8 times too high for five of nine films with much La or Zr, and only 0.4 to 0.6 of the four highest measured constants, those of Nb₂O₅, SrTa₂O₆, LaLuO₃ and a bismuth borate.", "electronic_dielectric_constant": 5.15, "static_dielectric_constant": 22.6, "mean_born_charges_e": {"Hf": 4.28, "La": 4.08, "N": -3.22, "O": -2.71}}, "notes_on_the_results": {"remarks": ["1 of the 6 melts showed Bragg peaks at first, and ended amorphous only when cooled again, faster."]}, "run_times": ["r²SCAN+rVV10 relaxation, perturbation theory with a field and Allen–Feldman sums in our DFT code (100 atoms): 956 s on 16 vCPUs (AMD EPYC)."]}